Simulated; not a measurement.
{"material": "amorphous SiO₂/largely crystalline HfO₂ with an oxide layer of 50% In and 50% Zr", "family": "dipole layers between amorphous silica and largely crystalline hafnia", "design": {"dopant": "Zr", "codopant": "In", "share": 50}, "added_cations_1e14_per_cm2": {"In": 3.63, "Zr": 3.63}, "method": "Learned potentials made this structure. NEP89 quenched the two films, and PET-MAD relaxed them, and then, with every mass set to 25 u, melted the middle of the stack at 5000 K, held it at 3200 K for 4.5 ps, cooled it to 1400 K in 9 ps and then to 100 K, and relaxed it. r²SCAN at 500 eV (PAW, Γ point, dipole correction) then relaxed it for up to 12 steps, towards 0.12 eV/Å. Atoms tagged 0 stayed where the potentials put them, and those tagged 2 moved as one body. The undoped stacks' and crystalline oxides' values were calculated beforehand in the DFT code, with the same PAW files. A threshold shift is the vacuum step of a blank, which is the same stack with a layer of HfO₂, less this stack's.", "check_against_measurements": "This method missed its check: for six elements, differences between mean shifts were 0.32 V off, where 0.25 was allowed and predicting no change gives 0.44. That supports a large change's direction, and not its size. The other quantities are unchecked. No measured shift was compared for In. No measured shift was compared for Zr.", "limits": "There is no silicon channel, gate metal or fixed charge, and the layer was put at the interface by hand. The potentials have no explicit long-range electrostatics. PET-MAD's energies favour large dipoles more than r²SCAN's do, so it probably exaggerates differences between layers. The slab's free faces can set its gap. The melt's height is fixed by an assumed volume for each oxide, which the added thickness mostly repeats.", "note": "This is one small glass. Its step scatters from glass to glass by 0.6 to 1.2 V, depending on the layer, so only the mean of many is a prediction. A state's shares are as the DFT code divides it among the atoms, and another division would give other shares.", "zero_of_the_shifts": "The blank only adds HfO₂ to HfO₂, which should shift nothing, yet its vacuum step lies 0.26 ± 0.05 V from that of the stack with no layer, for an unknown cause. So the zero of these shifts is unsure by about that much, and those from the blank were mostly more negative than the measured ones. This layer's mean shift is negative from the blank and positive from the stack with no layer, so the calculation doesn't show which way it moves a threshold.", "threshold_shift_of_all_cells_V": {"mean": -0.121, "standard_error": 0.066, "cells": 128, "mean_from_the_stack_with_no_layer": 0.144}, "r2SCAN": {"vacuum_step_hafnia_less_silica_eV": -0.905, "slab_gap_eV": 2.722, "highest_filled_state_shares": {"Si": 0.0, "O": 0.95, "Hf": 0.05, "In": 0.0, "Zr": 0.0}, "lowest_empty_state_shares": {"Si": 0.01, "O": 0.51, "Hf": 0.07, "In": 0.37, "Zr": 0.04}, "threshold_shift_V": 0.054, "largest_force_left_eV_per_angstrom": 0.089, "dopants": {"In": {"effective_coordination_number": 3.96, "oxygen_bond_angstrom": 2.078, "share_of_its_oxygens_on_Si": 0.23, "share_of_its_oxygens_on_Hf": 0.54}, "Zr": {"effective_coordination_number": 5.45, "oxygen_bond_angstrom": 2.079, "share_of_its_oxygens_on_Si": 0.11, "share_of_its_oxygens_on_Hf": 0.78}}, "Si_O_Si_bridges": 45, "oxygens_on_one_Si": 6, "O_O_bonds": 0}, "structure_from_the_learned_potentials": {"cell_angstrom": [10.5, 10.5, 29.0], "elements": "Si O Si O O O O O O Si O O O O Si Si O Si O Si O O O O Si O Si Si O O Si O O Si Si Si O O O Si O Si O O O Si Si Si Si O O O O O O O O O O O Si Si O O Si O O Si O O O O O O O Hf Hf O O Hf O O O Hf O O Hf O Hf O O Hf O Hf O O Hf Hf O O Hf O O Hf O O O O Hf Hf Hf O O O O O Hf O Hf O O O O O O O O Hf Hf O O O Hf Hf Hf O O O O O O Hf Hf O O O O O O O O In In O Zr O Zr O O In Zr O In O O Zr", "tags": "0001010000110101000111100111100111110110010100100001100100011101111000111121211111212121212121111122121121212222111221222221121112212212122212221111111111111111111111", "positions_angstrom": [[9.522, 5.212, 6.343], [1.116, 10.161, 7.554], [8.882, 2.516, 6.336], [2.077, 9.522, 11.605], [2.77, 6.05, 5.511], [3.83, 6.304, 15.469], [8.828, 3.955, 5.56], [6.67, 3.954, 8.909], [2.35, 8.626, 5.629], [1.227, 9.735, 5.964], [8.976, 6.046, 12.45], [6.782, 5.695, 11.272], [7.623, 1.512, 6.069], [4.617, 8.189, 10.094], [9.323, 7.994, 6.283], [3.36, 4.407, 9.088], [2.025, 3.406, 5.248], [4.542, 7.228, 8.794], [2.175, 1.933, 7.299], [2.969, 0.214, 10.939], [8.46, 1.171, 10.519], [0.768, 1.778, 9.49], [2.517, 1.697, 11.443], [5.944, 7.46, 7.975], [6.15, 8.318, 6.595], [4.532, 10.497, 11.246], [9.336, 7.441, 13.264], [9.982, 7.964, 9.406], [2.832, 0.215, 9.326], [8.635, 5.38, 7.711], [1.447, 2.0, 5.842], [6.876, 9.583, 10.228], [6.167, 2.29, 10.868], [7.115, 9.529, 13.181], [8.345, 5.849, 10.911], [1.413, 2.705, 10.691], [1.71, 0.561, 5.121], [4.256, 3.093, 9.339], [5.872, 8.725, 12.506], [3.375, 7.465, 6.079], [9.518, 6.581, 5.501], [7.485, 1.766, 11.677], [7.717, 8.217, 6.175], [4.195, 5.759, 9.422], [3.365, 7.484, 7.705], [2.111, 4.739, 6.225], [1.49, 8.007, 11.699], [8.258, 4.146, 8.686], [6.875, 0.624, 7.236], [3.033, 4.495, 7.52], [9.944, 7.774, 7.789], [7.077, 0.542, 12.657], [0.426, 3.103, 11.868], [5.924, 9.937, 6.688], [8.842, 2.826, 7.934], [9.616, 9.474, 9.855], [4.935, 7.755, 5.624], [0.576, 4.932, 6.723], [10.242, 9.147, 5.595], [0.858, 7.603, 10.223], [8.244, 10.297, 9.688], [5.786, 2.679, 9.341], [5.98, 1.523, 8.228], [8.753, 7.107, 10.023], [5.482, 9.216, 10.985], [8.89, 4.512, 10.142], [8.425, 8.688, 12.798], [1.67, 0.915, 8.451], [10.326, 1.927, 5.965], [8.086, 10.448, 8.081], [2.073, 4.062, 10.029], [2.562, 6.971, 12.341], [0.071, 4.319, 19.325], [8.995, 7.14, 14.845], [1.423, 4.679, 23.874], [2.342, 6.067, 14.109], [8.428, 6.124, 22.344], [0.634, 1.646, 19.371], [5.026, 1.202, 20.123], [6.597, 7.12, 19.573], [0.542, 4.949, 14.142], [10.326, 8.838, 19.08], [6.671, 2.288, 21.868], [9.399, 2.855, 19.903], [1.417, 2.236, 23.812], [3.092, 4.329, 18.938], [3.172, 3.531, 23.451], [9.875, 9.389, 16.455], [6.673, 3.538, 23.455], [1.681, 1.443, 14.878], [4.926, 9.93, 23.871], [1.438, 3.23, 18.279], [10.17, 7.531, 21.853], [10.201, 6.922, 19.599], [8.536, 0.8, 20.073], [1.505, 6.368, 20.216], [7.687, 3.132, 17.29], [1.084, 8.377, 16.939], [6.676, 10.258, 22.058], [8.429, 9.936, 23.869], [10.011, 0.179, 18.267], [3.176, 5.002, 22.059], [0.813, 3.993, 16.615], [4.22, 8.034, 16.536], [10.173, 10.257, 22.047], [2.732, 7.679, 18.022], [3.171, 2.281, 21.863], [8.39, 6.366, 20.207], [4.926, 0.873, 22.349], [10.176, 8.785, 23.437], [1.424, 0.87, 22.336], [10.165, 2.285, 21.857], [4.721, 9.989, 16.81], [6.11, 8.961, 19.527], [1.383, 10.426, 17.496], [8.424, 2.243, 23.82], [4.926, 6.121, 22.347], [7.687, 3.602, 19.272], [3.178, 8.784, 23.441], [6.686, 7.536, 21.862], [3.18, 7.53, 21.858], [3.178, 10.254, 22.05], [4.92, 4.682, 23.879], [5.092, 6.692, 17.961], [4.562, 1.6, 15.21], [1.426, 7.488, 23.806], [6.018, 4.835, 14.643], [3.311, 6.263, 19.36], [10.224, 5.497, 15.925], [8.436, 7.492, 23.819], [6.675, 5.009, 22.065], [8.049, 2.936, 12.596], [8.424, 0.877, 22.342], [1.425, 6.116, 22.34], [6.676, 0.3, 19.396], [4.919, 2.239, 23.825], [6.11, 7.692, 15.706], [4.931, 7.489, 23.817], [8.425, 4.686, 23.876], [10.175, 5.003, 22.055], [5.042, 6.059, 20.294], [6.681, 8.786, 23.447], [10.172, 3.532, 23.447], [1.427, 9.93, 23.862], [7.152, 9.747, 14.807], [7.632, 7.127, 17.727], [0.316, 7.919, 12.854], [3.041, 4.138, 13.959], [2.62, 9.017, 15.677], [8.26, 4.881, 16.404], [9.321, 2.116, 17.809], [1.238, 2.989, 13.699], [4.407, 3.656, 15.376], [5.535, 4.052, 17.188], [6.215, 0.725, 15.961], [3.077, 2.171, 17.497], [8.055, 8.547, 16.345], [10.451, 6.676, 17.614], [7.722, 10.144, 17.585], [4.616, 2.772, 18.828], [6.36, 5.864, 16.434], [1.134, 6.958, 15.474], [6.986, 4.576, 12.945], [6.228, 1.653, 17.874], [7.395, 2.202, 15.555], [2.84, 0.572, 16.14]]}, "structure_after_r2SCAN": {"cell_angstrom": [10.5, 10.5, 29.0], "elements": "Si O Si O O O O O O Si O O O O Si Si O Si O Si O O O O Si O Si Si O O Si O O Si Si Si O O O Si O Si O O O Si Si Si Si O O O O O O O O O O O Si Si O O Si O O Si O O O O O O O Hf Hf O O Hf O O O Hf O O Hf O Hf O O Hf O Hf O O Hf Hf O O Hf O O Hf O O O O Hf Hf Hf O O O O O Hf O Hf O O O O O O O O Hf Hf O O O Hf Hf Hf O O O O O O Hf Hf O O O O O O O O In In O Zr O Zr O O In Zr O In O O Zr", "tags": "0001010000110101000111100111100111110110010100100001100100011101111000111121211111212121212121111122121121212222111221222221121112212212122212221111111111111111111111", "positions_angstrom": [[9.522, 5.212, 6.343], [1.116, 10.161, 7.554], [8.882, 2.516, 6.336], [2.044, 9.544, 11.585], [2.77, 6.05, 5.511], [3.805, 6.351, 15.385], [8.828, 3.955, 5.56], [6.67, 3.954, 8.909], [2.35, 8.626, 5.629], [1.227, 9.735, 5.964], [8.932, 6.063, 12.428], [6.762, 5.709, 11.213], [7.623, 1.512, 6.069], [4.609, 8.21, 10.077], [9.323, 7.994, 6.283], [3.349, 4.411, 9.09], [2.025, 3.406, 5.248], [4.542, 7.228, 8.794], [2.175, 1.933, 7.299], [2.961, 0.226, 10.934], [8.451, 1.195, 10.496], [0.764, 1.773, 9.484], [2.516, 1.71, 11.428], [5.944, 7.46, 7.975], [6.15, 8.318, 6.595], [4.516, 10.49, 11.272], [9.334, 7.447, 13.236], [9.978, 7.98, 9.399], [2.844, 0.226, 9.319], [8.635, 5.38, 7.711], [1.447, 2.0, 5.842], [6.864, 9.607, 10.215], [6.147, 2.286, 10.861], [7.136, 9.536, 13.148], [8.329, 5.868, 10.882], [1.4, 2.706, 10.687], [1.71, 0.561, 5.121], [4.251, 3.102, 9.33], [5.893, 8.721, 12.484], [3.375, 7.465, 6.079], [9.518, 6.581, 5.501], [7.479, 1.784, 11.66], [7.717, 8.217, 6.175], [4.184, 5.766, 9.429], [3.365, 7.484, 7.705], [2.111, 4.739, 6.225], [1.494, 8.016, 11.659], [8.258, 4.146, 8.686], [6.875, 0.624, 7.236], [3.033, 4.495, 7.52], [9.944, 7.774, 7.789], [7.085, 0.547, 12.627], [0.396, 3.095, 11.847], [5.924, 9.937, 6.688], [8.842, 2.826, 7.934], [9.614, 9.487, 9.86], [4.935, 7.755, 5.624], [0.576, 4.932, 6.723], [10.242, 9.147, 5.595], [0.862, 7.611, 10.19], [8.242, 10.31, 9.687], [5.778, 2.684, 9.334], [5.98, 1.523, 8.228], [8.746, 7.13, 10.01], [5.478, 9.224, 10.976], [8.893, 4.527, 10.133], [8.456, 8.716, 12.755], [1.67, 0.915, 8.451], [10.326, 1.927, 5.965], [8.086, 10.448, 8.081], [2.06, 4.064, 10.022], [2.59, 7.0, 12.277], [0.081, 4.332, 19.245], [8.987, 7.167, 14.811], [1.414, 4.715, 23.806], [2.316, 6.101, 14.046], [8.419, 6.16, 22.276], [0.641, 1.672, 19.309], [5.021, 1.226, 20.042], [6.583, 7.142, 19.52], [0.486, 5.004, 14.083], [10.315, 8.884, 19.039], [6.662, 2.324, 21.8], [9.398, 2.883, 19.83], [1.407, 2.272, 23.743], [3.069, 4.383, 18.859], [3.163, 3.567, 23.382], [9.872, 9.409, 16.408], [6.664, 3.574, 23.386], [1.635, 1.469, 14.841], [4.917, 9.966, 23.802], [1.446, 3.254, 18.205], [10.161, 7.567, 21.785], [10.191, 6.973, 19.548], [8.526, 0.836, 20.013], [1.488, 6.4, 20.152], [7.688, 3.13, 17.21], [1.092, 8.407, 16.868], [6.667, 10.294, 21.989], [8.42, 9.972, 23.8], [10.025, 0.203, 18.204], [3.167, 5.038, 21.99], [0.824, 4.021, 16.537], [4.216, 8.054, 16.474], [10.164, 10.293, 21.979], [2.728, 7.717, 17.958], [3.162, 2.317, 21.795], [8.383, 6.405, 20.144], [4.917, 0.909, 22.28], [10.167, 8.821, 23.368], [1.415, 0.906, 22.268], [10.156, 2.321, 21.789], [4.713, 10.009, 16.734], [6.106, 8.983, 19.453], [1.393, 10.45, 17.431], [8.415, 2.279, 23.752], [4.917, 6.157, 22.279], [7.681, 3.605, 19.188], [3.168, 8.82, 23.373], [6.677, 7.572, 21.794], [3.17, 7.566, 21.79], [3.169, 10.29, 21.982], [4.911, 4.718, 23.81], [5.074, 6.708, 17.895], [4.548, 1.616, 15.11], [1.416, 7.524, 23.738], [5.995, 4.862, 14.59], [3.298, 6.312, 19.308], [10.213, 5.529, 15.894], [8.427, 7.528, 23.751], [6.666, 5.045, 21.997], [8.039, 2.96, 12.57], [8.415, 0.913, 22.274], [1.416, 6.152, 22.272], [6.668, 0.326, 19.334], [4.91, 2.275, 23.756], [6.112, 7.703, 15.658], [4.922, 7.525, 23.749], [8.416, 4.722, 23.807], [10.166, 5.039, 21.986], [5.028, 6.091, 20.23], [6.672, 8.822, 23.378], [10.162, 3.568, 23.378], [1.418, 9.966, 23.793], [7.166, 9.751, 14.766], [7.627, 7.137, 17.676], [0.325, 7.883, 12.816], [2.974, 4.161, 13.938], [2.619, 9.04, 15.601], [8.258, 4.886, 16.349], [9.329, 2.14, 17.735], [1.149, 3.035, 13.711], [4.387, 3.668, 15.306], [5.525, 4.068, 17.112], [6.188, 0.746, 15.876], [3.093, 2.209, 17.409], [8.049, 8.574, 16.321], [10.446, 6.72, 17.564], [7.718, 10.165, 17.543], [4.62, 2.817, 18.752], [6.361, 5.879, 16.39], [1.127, 6.979, 15.419], [6.954, 4.594, 12.892], [6.212, 1.662, 17.785], [7.39, 2.203, 15.476], [2.83, 0.59, 16.064]]}, "run_times": ["melt and quench of 2 cells with the learned potential PET-MAD, 64 runs (166 atoms): 2,356 to 4,833 s each on 4 vCPUs (AMD EPYC, Intel Xeon).", "r²SCAN relaxation, 128 runs (166 atoms): 92 to 1,070 s each on 16 vCPUs (AMD EPYC, Intel Xeon).", "HSE06 single point, 4 runs (166 atoms): 469 to 972 s each on 16 vCPUs (AMD EPYC, Intel Xeon)."]}